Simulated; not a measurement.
{"formula": "Nb3SeI3Br3Cl", "space_group": "P3m1", "property": "refractive index and optical absorption", "method": {"name": "r²SCAN+rVV10 by independent particles, moved to HSE06's gap, without excitons, local fields, phonons or spin–orbit coupling", "program": "dft", "known_error": "In our tests on 54 crystals with direct gaps over 1.2 eV, it missed the refractive index measured below the gap by 3% on average, while Abbe numbers were about a quarter too high, and absorption near the edge was often only half the measured."}, "notes": ["Local fields would lower the index and the absorption most for light polarised perpendicular to its layers. In our tests on four layered semiconductors, that index less the one within the layers was 0.2 to 0.6 too high, so a large birefringence may be half the real one, and a small one many times too small or of the wrong sign. If p, d or f levels of I form a band edge, spin–orbit coupling mixes them, which can brighten a weak or forbidden transition, though not one that parity forbids.", "The onsets share the error of HSE06's gap. We have no test on such crystals, and in our tests on other compounds of early transition metals HSE06 was usually wider than the measured gap, mostly an edge of absorption, by 0.4 to 1.0 eV."], "caution": "Some of these results are doubtful; see the notes after them.", "values": {"refractive_index_at_long_wavelengths": 2.8, "electronic_permittivity": 7.87, "refractive_index_at_589_nm": 3.18, "refractive_index_at_589_nm_by_polarisation": {"across c": 3.14, "along c": 3.27}, "birefringence_at_long_wavelengths": 0.461, "birefringence_at_589_nm": 0.133, "abbe_number": null, "onset_of_direct_absorption_at_1_per_μm_eV": 1.49, "onset_above_band_gap_eV": 0.0, "onset_of_direct_absorption_at_10_per_μm_eV": 1.71, "direct_absorption_at_589_nm_per_μm": 14, "efficiency_of_an_ideal_solar_cell_0.5_μm_thick_by_direct_absorption_percent": 32.1}, "structure": {"cell": {"a": 7.331, "c": 6.596}, "sites": [["Nb", "3d", 0.1332, 0.8668, 0], ["Se", "1a", 0, 0, 0.2821], ["I", "3d", 0.5024, 0.4976, 0.2451], ["Br", "3d", 0.8323, 0.1677, 0.7458], ["Cl", "1b", "1/3", "2/3", 0.8197]], "relaxed_in": "r²SCAN+rVV10", "starting_structure": "a calculated one from the Open Quantum Materials Database"}, "ground_state": {"method": "r²SCAN+rVV10", "program": "dft", "energy_above_hull_meV_per_atom": 35, "magnetic_order": "none"}, "notes_on_the_results": {"notes": ["Every transition is moved up by 0.60 eV, which makes the least direct gap 1.49 eV, as in HSE06. That is also its band gap.", "The transition across r²SCAN+rVV10's least direct gap, at Γ, is weak: its Kane energy 2|p|²/m is 0.05 eV, as a mean over polarisations (0.07 across c and 0.00 along c). That is summed over the 2 transitions within about 0.03 eV of the lowest. The first transition at that point whose mean Kane energy is 1 eV or more lies 1.22 eV higher.", "The polarisations' onsets lie close together: their spread, from where one reaches 1 per μm to where all do, is 0.02 eV.", "Up to 8 eV, the mean ε₂, smoothed by 0.1 eV, has 5 peaks, of which the lowest in energy and the most prominent are 4.1 at 1.8 eV, 5.0 at 2.8 eV, 8.0 at 3.7 eV and 7.6 at 6.2 eV.", "Light of 589 nm lies above the direct gap, so the index there is the real part of a complex one, which we haven't tested and which can change fast with the wavelength. The mean index rises by 0.1467 from 656 to 486 nm, for an Abbe number of 14.7, which doesn't count, since the crystal absorbs at or near those wavelengths.", "Sunlight (AM1.5G) offers 29.5 mA/cm² above the band gap of 1.49 eV, of which a film 500 nm thick on a mirror, with no reflection at its front, absorbs 29.3. With only the radiative loss of a perfect absorber with that gap, a film's efficiency would be 32.1%.", "Spin–orbit coupling, which is left out, narrows the least direct gap by 0.13 eV, and may move the onsets by as much.", "The remaining notes are on the crystal's structure and ground state.", "At its size, the gap in r²SCAN+rVV10 is typically 20 to 40% too narrow, by our tests, and can be under half the real one."]}, "run_times": {"this_property": ["HSE06 single point with band energies (11 atoms, 4×4×4 k-mesh, bands at 4 k-points): 1.8 min on 16 vCPUs (Intel Xeon).", "r²SCAN+rVV10 single point with independent-particle optics (11 atoms, 150 k-points, 137 bands, k·p interpolation between the k-points): 2.0 min on 4 vCPUs (Intel Xeon).", "r²SCAN+rVV10 single point with independent-particle optics (11 atoms, 150 k-points, 1 k-point for the optics, 33 empty bands): 79 s on 4 vCPUs (Intel Xeon).", "Together these used 42 vCPU-minutes."]}}